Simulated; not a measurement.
{"material": "amorphous Co₆₃B₂₄Nb₁₃", "nominal_atomic_percent": {"B": 24.0, "Co": 63.0, "Nb": 13.0}, "how_its_cells_were_made": "The learned potential PET-OMat-S 1.0 cooled 4 melts of about 100 atoms (starting temperature 3000 to 3800 K) at 83 to 100 K/ps, with its pressure corrected to DFT's, to 45% of their starting temperature, and then to 300 K in a few ps. VASP, in r²SCAN at one k-point, with collinear spin from a ferromagnetic start, then relaxed each glass's atoms and volume at 0 K. So fast a quench leaves more disorder than a real glass has, and the composition may really crystallise or unmix.", "cell": "Number 3 of 4. One cell's values scatter about the glass's.", "atoms_in_the_cell": {"B": 24, "Co": 63, "Nb": 13}, "structure": {"method": "A learned potential's quench, relaxed in r²SCAN by VASP.", "cubic_cell_side_angstrom": 10.117, "positions_angstrom": {"B": [[7.3, 3.79, 6.41], [4.91, 2.2, 9.94], [6.5, 3.5, 3.28], [2.8, 6.96, 8.46], [8.17, 6.1, 1.74], [7.11, 0.33, 6.02], [0.76, 0.03, 7.64], [2.1, 4.98, 0.98], [5.47, 0.56, 5.26], [9.93, 9.36, 4.64], [0.92, 6.1, 3.58], [8.99, 1.86, 3.09], [8.29, 7.52, 2.92], [8.79, 0.88, 9.72], [4.33, 3.18, 5.36], [7.08, 3.77, 0.06], [4.75, 5.99, 9.48], [3.75, 8.95, 1.5], [3.83, 5.92, 3.41], [4.26, 6.95, 4.8], [1.46, 3.68, 6.4], [5.45, 1.42, 1.25], [2.31, 0.89, 4.36], [4.42, 9.14, 9.97]], "Co": [[7.07, 1.71, 0.11], [8.22, 3.63, 4.48], [3.52, 0.68, 0.74], [2.62, 8.39, 9.88], [8.01, 5.76, 5.83], [8.14, 1.98, 6.32], [2.96, 4.86, 9.34], [3.36, 3.62, 7.07], [7.99, 4.1, 2.01], [4.58, 7.81, 2.98], [9.34, 9.25, 8.94], [1.05, 8.15, 7.98], [3.05, 5.27, 5.26], [2.46, 2.96, 4.71], [3.19, 7.58, 6.49], [5.78, 7.18, 6.07], [1.59, 9.62, 5.68], [5.65, 9.67, 1.52], [5.71, 3.37, 1.47], [0.34, 8.33, 0.77], [0.02, 3.57, 2.93], [1.14, 3.33, 0.59], [2.38, 7.46, 4.2], [5.49, 9.56, 6.85], [1.75, 1.71, 7.1], [2.2, 4.6, 2.95], [3.17, 2.28, 9.02], [3.75, 1.26, 5.9], [4.54, 3.98, 3.56], [4.26, 5.72, 7.46], [9.27, 9.81, 6.48], [9.32, 2.03, 1.17], [7.63, 3.08, 8.37], [8.32, 0.45, 4.36], [8.35, 8.04, 4.83], [1.64, 5.6, 7.28], [1.76, 1.95, 2.5], [7.49, 0.5, 8.13], [1.14, 3.54, 8.42], [1.13, 6.34, 9.63], [2.38, 9.55, 2.85], [5.14, 4.01, 9.28], [0.57, 4.63, 4.98], [6.13, 2.39, 4.9], [5.34, 0.45, 9.14], [9.4, 4.08, 6.95], [6.83, 7.66, 1.73], [0.24, 0.25, 2.89], [8.62, 7.14, 10.05], [3.39, 3.1, 1.2], [6.51, 5.61, 0.58], [9.69, 1.72, 8.13], [3.91, 9.22, 4.91], [0.13, 5.64, 1.65], [6.8, 8.7, 9.62], [9.0, 5.84, 3.68], [4.22, 5.34, 1.48], [4.86, 7.43, 0.63], [5.58, 4.7, 5.79], [4.82, 7.86, 8.4], [7.03, 1.57, 2.58], [0.14, 7.97, 3.08], [9.4, 6.37, 7.96]], "Nb": [[0.21, 1.87, 5.08], [5.55, 2.22, 7.4], [8.41, 9.66, 1.54], [9.2, 4.54, 9.74], [6.41, 9.13, 3.89], [0.43, 7.16, 5.69], [7.71, 8.12, 7.28], [2.32, 7.08, 1.79], [3.15, 9.87, 7.94], [1.06, 0.6, 0.07], [6.39, 5.92, 3.59], [4.33, 1.33, 3.26], [6.81, 5.5, 8.13]]}}, "density": {"method": "The volume that VASP's r²SCAN gave after the learned potential's quench.", "known_error": "Against 31 measured amorphous metals it was 3% high on average, and its root-mean-square error in a change was 9%.", "g_per_cm3": 8.31}}